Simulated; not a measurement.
{"formula": "Sr3Sb2O", "space_group": "Cmcm", "property": "plasma frequency and Fermi velocity", "method": {"name": "r²SCAN+rVV10", "program": "The DFT code and BoltzTraP2 26.3.1", "known_error": "In our tests on 28 metals, its plasma frequencies missed the measured ones by 13% in the median and were mostly too high, most of all in the magnets Fe and FeSn, at 1.7 and 2.6 times the measured."}, "notes": ["BoltzTraP2 interpolated the bands from 307 irreducible k-points. The sums over the Fermi surface are at 300 K, without spin–orbit coupling. The plasma frequency is Drude's, unscreened. All electrons are taken to have one mean free path λ, which isn't calculated. Correlations that make electrons heavier are left out."], "caution": "Some of these results are doubtful; see the notes after them.", "structure": {"cell": {"a": 3.822, "b": 25.279, "c": 7.269}, "sites": [["Sr", "4c", 0, 0.2062, 0.25], ["Sr", "8f", 0, 0.4069, 0.0012], ["Sb", "4c", 0, 0.0021, 0.25], ["Sb", "4c", 0, 0.82, 0.25], ["O", "4c", 0, 0.6487, 0.25]], "relaxed_in": "r²SCAN+rVV10", "starting_structure": "a calculated one from the Alexandria database"}, "values": {"plasma_frequency_eV": 4.13, "rms_fermi_velocity_1e5_m_per_s": 11.1, "resistivity_times_mean_free_path_1e-16_ohm_m2": 32.0, "lowest_plasma_frequency_eV": 0.13, "highest_plasma_frequency_eV": 5.81, "resistivity_times_mean_free_path_along_best_axis_1e-16_ohm_m2": 15.7, "resistivity_times_mean_free_path_along_worst_axis_1e-16_ohm_m2": null}, "ground_state": {"method": "r²SCAN+rVV10", "program": "dft", "energy_above_hull_meV_per_atom": 75, "magnetic_order": "none"}, "notes_on_the_results": {"notes": ["The plasma frequency is 5.81 eV along a, 4.18 along c and 0.13 along b, with a root mean square of 4.13. On their own k-mesh, these sums have 0.16 states per eV and atom at the Fermi level.", "The resistivity times λ is 15.7 × 10⁻¹⁶ Ω m² along a, 33.3 along c and 32000 along b, with a harmonic mean of 32.0. A product of over 999 isn't given as a value, since it is only rough, and the k-mesh's noise can make it far too low.", "A plasma frequency under 0.2 eV may be mostly the k-mesh's noise.", "The remaining notes are on the crystal's structure and ground state.", "Another structure of this formula, one built by analogy with a form of Ba₃Sb₂O, in space group Pbam, lies 31 meV per atom below the crystal."]}, "run_times": {"this_property": ["r²SCAN+rVV10 single point with band energies, 5 runs (12 atoms, 120 k-points): from 11 s (bands at 62 k-points) to 26 s (bands at 320 k-points) on 16 vCPUs (AMD EPYC), summing to 87 s.", "BoltzTraP2, band interpolation and Boltzmann transport, 3 runs (12 atoms, 5 bands): from 7 s (156 irreducible k-points) to 8 s (62 irreducible k-points) on 4 vCPUs (AMD EPYC), summing to 22 s.", "Together these used 25 vCPU-minutes."]}}